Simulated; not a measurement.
{"formula": "RbTlSiSeS2", "space_group": "C2/m", "property": "Bader charges", "method": {"name": "r²SCAN+rVV10, with Bader's analysis of the density", "program": "our DFT code", "known_error": "In our tests on over 100 crystals, our DFT code's and VASP's mean charges of an element differed by 0.01 e in the median, and by about 0.3 e at most, in perchlorates, where our DFT code's match a calculation with all the electrons."}, "notes": ["Sites are numbered by element in the order of the structure's list, and are given only where an element's atoms differ by 0.05 e or more.", "A Bader charge is not an oxidation state: in a salt it's usually smaller, and in an alloy it also counts how the atoms share the space.", "Our own script averages the atoms' charges, and gives any maximum of the density on a bond between two like atoms of a non-metal or metalloid to those atoms.", "The values leave out spin–orbit coupling.", "The remaining notes are on the crystal's structure and ground state.", "The gap in r²SCAN+rVV10 is typically 20 to 30% too narrow, by our tests."], "values": {"mean_charges_e": {"Rb": 0.83, "Tl": 0.58, "Si": 2.57, "Se": -1.19, "S": -1.39}, "charges_of_unlike_sites_e": {"S1": -1.42, "S2": -1.36}, "mean_basin_volumes_Å3": {"Rb": 28.4, "Tl": 32.1, "Si": 6.5, "Se": 38.1, "S": 33.6}}, "structure": {"cell": {"a": 13.043, "b": 6.77, "c": 9.552, "beta": 125.22}, "sites": [["Rb", "4i", 0.2157, 0, 0.8344], ["Tl", "4i", 0.4021, 0, 0.6079], ["Si", "4i", 0.1128, 0, 0.1783], ["Se", "4i", 0.1071, 0, 0.4071], ["S", "4g", 0, 0.2387, 0], ["S", "4i", 0.2934, 0, 0.2365]], "relaxed_in": "r²SCAN+rVV10", "starting_structure": "a calculated one from the Open Quantum Materials Database"}, "ground_state": {"method": "r²SCAN+rVV10", "program": "our DFT code", "energy_above_hull_meV_per_atom": 2, "magnetic_order": "none"}, "notes_on_the_results": {"notes": ["The remaining notes are on the crystal's structure and ground state.", "The crystal's relaxation began in space group P-1 with 12 atoms in the primitive cell, and ended within 0.03 Å of the higher symmetry of space group C2/m."]}, "run_times": {"this_property": ["Our DFT code, r²SCAN+rVV10 single point with Bader charges (12 atoms, 120 k-points): 19 s on 16 vCPUs (Intel Xeon)."]}}